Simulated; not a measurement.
{"formula": "Cu3RuO6", "space_group": "R-3", "property": "relaxed structure and formation energy", "method": {"name": "r²SCAN", "program": "dft", "known_error": "On oxides and halides in our tests, it missed measured formation enthalpies by 0.07 eV per atom and volumes by 1% on average. Its competing phases and elements may have used any of our builds. Put on one zero, their energies agreed within 0.13 meV per atom in nine of ten, but about one magnetic run in fifty ended in another state."}, "notes": ["A learned potential took the relaxation's first steps, and DFT finished it. No distortion of lower symmetry was looked for, except any that an order of spins or orbitals brings, so the crystal may be unstable against one.", "The hull is built from a list of measured and predicted phases of these elements, in the same method. Most of those were relaxed by a learned potential and then loosely by DFT, which in a few left the potential's cell as it was.", "In our tests the cohesive energies of 22 transition metals missed by 0.4 eV per atom on average, and a compound carries its elements' errors in proportion.", "The states at the Fermi level are averaged over about 0.1 eV.", "A label such as Ru1 counts that element's sites, in the structure's order.", "The formation energy is relative to fcc Cu, hcp Ru and O₂ molecules.", "Our list of phases has no other structure of this formula, so none was compared.", "r²SCAN binds monovalent Cu in oxides too weakly against divalent Cu and the metal, by about 0.1 eV for each Cu atom in our test against measurement. So it makes Cu₂O unstable against CuO and Cu, though the real one is stable.", "Without a U, r²SCAN can turn an insulating oxide or halide with moments into a metal.", "The calculation leaves out spin–orbit coupling, which is strong on Ru, and can change or remove the moments, and with them the order and any gap.", "r²SCAN can give a metal moments that are too large, or that the real one lacks, and can choose the wrong order."], "caution": "Some of these results are doubtful; see the notes after them.", "values": {"formation_energy_eV_per_atom": -0.76, "energy_above_hull_meV_per_atom": 79, "cohesive_energy_eV_per_atom": 4.26, "band_gap_eV": 0.0, "states_at_fermi_level_per_eV_per_atom": 0.29, "unenhanced_sommerfeld_coefficient_mJ_per_K2_per_mol_of_atoms": 0.69, "density_g_per_cm3": 6.4, "volume_Å3_per_atom": 10.06, "magnetic_order": "ferrimagnetic", "kind_of_order_is_decided_in_this_method": true, "net_moment_μB_per_formula_unit": 1.0, "dimensions_of_bonding": 3, "is_polar": false, "nearest_neighbours_Å": {"Cu–O": 1.89, "Ru–O": 1.95}, "neighbours": {"Cu": "6 O (4 at 1.89 to 1.91 and 2 at 2.49 to 2.53 Å) [1 more O at 2.93 Å]", "Ru1": "6 O at 1.95 Å [RuO₆ octahedron]", "Ru2": "6 O at 1.96 Å [RuO₆ octahedron, angles 85 to 95°]", "O1": "3 Cu (1 at 1.89, 1 at 1.91 and 1 at 2.49 Å) and 1 Ru at 1.96 Å", "O2": "3 Cu (1 at 1.89, 1 at 1.91 and 1 at 2.53 Å) and 1 Ru at 1.95 Å"}, "shortest_distances_of_other_pairs_Å": {"Cu–Ru": 3.03, "Cu–Cu": 3.07}, "lowest_mixture_of_other_formulas": [{"formula": "CuRu2O6", "space_group": "P4_2/mnm", "share_of_atoms": 0.45, "formation_energy_eV_per_atom": -1.001, "structure_is_by_analogy": true}, {"formula": "Cu3O4", "space_group": "P2_1/c", "share_of_atoms": 0.35, "formation_energy_eV_per_atom": -0.668, "structure_is_by_analogy": true}, {"formula": "CuO", "space_group": "C2/c", "share_of_atoms": 0.2, "formation_energy_eV_per_atom": -0.771, "structure_is_from": "the Materials Project"}], "energy_above_that_mixture_meV_per_atom": 79}, "structure": {"cell": {"a": 8.74, "c": 9.125}, "sites": [["Cu", "18f", 0.0324, 0.2909, 0.2], ["Ru", "3a", 0, 0, 0], ["Ru", "3b", 0, 0, 0.5], ["O", "18f", 0.0114, 0.8143, 0.6122], ["O", "18f", 0.0242, 0.8354, 0.1284]], "relaxed_in": "r²SCAN", "before_relaxation": {"source": "a calculated one from the Alexandria database", "space_group": "R-3", "cell": {"a": 8.829, "c": 9.283}, "sites": [["Cu", "18f", 0.0314, 0.2903, 0.2024], ["Ru", "3a", 0, 0, 0], ["Ru", "3b", 0, 0, 0.5], ["O", "18f", 0.01, 0.8138, 0.6108], ["O", "18f", 0.0243, 0.8368, 0.1283]]}}, "notes_on_the_results": {"notes": ["Through its 6 O, Cu shares edges with 4 Cu and 2 Ru, and corners with 4 Cu (Cu–O–Cu 115 to 141°) and 2 Ru. Through its 6 O, each Ru shares edges with 6 Cu, and corners with 6 Cu.", "The Ru ions lie on a symmetry axis and, by a rough count from the net moment, may have their d level partly filled. Uniform strains that split it led to no clearly lower state, but no run started from a Jahn–Teller distortion that alternates from ion to ion. So r²SCAN could have missed a gap that needs such a distortion, or an order of the orbitals or charges.", "It has no gap, as the valence and conduction bands overlap, by at least 0.43 eV."]}, "run_times": {"relaxation_and_ground_state": ["The learned potential PET-MAD, first guess at the structure, which DFT may not use (20 atoms): 24 s on 4 vCPUs (AMD EPYC).", "r²SCAN single point, 13 runs: from 9 s (20 atoms, 100 k-points, light settings) to 5.9 min (20 atoms, 540 k-points, spin-polarised) on 4 vCPUs, summing to 13 min.", "r²SCAN single point, 3 runs (20 atoms, spin-polarised): from 23 s (81 k-points, light settings) to 29 s (540 k-points) on 16 vCPUs (AMD EPYC), summing to 80 s.", "r²SCAN relaxation (20 atoms, 196 k-points, spin-polarised, 6 steps): 4 s on one H100 GPU.", "r²SCAN relaxation (20 atoms, 196 k-points, spin-polarised, 6 steps): 29 s on 16 vCPUs (AMD EPYC).", "r²SCAN single point, 2 runs (40 atoms, 50 k-points, spin-polarised, light settings): 5.1 to 13 min each on 4 vCPUs.", "r²SCAN single point with band energies (20 atoms, 540 k-points, bands at 200 k-points, spin-polarised): 4 s on one H100 GPU.", "r²SCAN single point with band energies, 3 runs (20 atoms, 540 k-points, spin-polarised): from 75 s (bands at 70 k-points) to 2.9 min (bands at 31 k-points) on 4 vCPUs, summing to 5.6 min.", "r²SCAN single point with band energies (20 atoms, 540 k-points, bands at 15 k-points, spin-polarised): 48 s on 16 vCPUs (AMD EPYC).", "Together these used 3.2 vCPU-hours and 8 s of an H100."]}}